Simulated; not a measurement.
{"formula": "Cd(BF4)2", "space_group": "C2/c", "property": "spin–orbit splittings at the band edges", "method": {"name": "r²SCAN with spin–orbit coupling", "program": "dft", "known_error": "In our tests on 11 semiconductors with no atom heavier than tellurium, r²SCAN's split-off energies were typically 5% under the measured ones (in Carrier and Wei, arXiv:cond-mat/0403409), while its gaps are usually too narrow, and its spin splittings have had only one test against measurement (Sakano et al., arXiv:1205.3005)."}, "notes": ["The bands, and so the gap, were made self-consistent with spin–orbit coupling, with no atom moved.", "The crystal has an inversion, which with time reversal keeps every level twofold, so no band's spins are split.", "The remaining notes are on the crystal's structure and ground state.", "The gap of a halide in r²SCAN is typically 25 to 35% too narrow, by our tests."], "caution": "The crystal's structure or ground state is in some doubt; see the notes after the results.", "values": {"r²SCAN_gap_without_the_coupling_eV": 6.72, "r²SCAN_gap_with_the_coupling_eV": 6.72, "valence_top_at": "Γ", "conduction_bottom_at": "Γ", "valence_spin_splitting_meV": 0, "valence_spin_splitting_coefficient_α_eV_Å": 0, "conduction_spin_splitting_meV": 0, "conduction_spin_splitting_coefficient_α_eV_Å": 0}, "structure": {"cell": {"a": 8.963, "b": 6.655, "c": 9.565, "beta": 103.1}, "sites": [["Cd", "4e", 0, 0.1687, 0.25], ["B", "8f", 0.2084, 0.0127, 0.5887], ["F", "8f", 0.1107, 0.1234, 0.6542], ["F", "8f", 0.1381, 0.452, 0.3456], ["F", "8f", 0.1713, 0.1911, 0.1051], ["F", "8f", 0.1839, 0.0606, 0.4423]], "relaxed_in": "r²SCAN", "starting_structure": "a calculated one from the Alexandria database"}, "ground_state": {"method": "r²SCAN", "program": "dft", "energy_above_hull_meV_per_atom": 20, "magnetic_order": "none"}, "notes_on_the_results": {"notes": ["Without the coupling, neither edge is a threefold level that lies clear of the other bands, so no split-off energy is given.", "The remaining notes are on the crystal's structure and ground state.", "The crystal's relaxation moved far from the starting structure.", "The crystal lies 20 meV per atom above another structure of this formula, one from the Materials Project in space group Pbca."]}, "run_times": {"this_property": ["r²SCAN+SOC single point with band energies (22 atoms, 36 k-points, with a search for the band edges over many further k-points): 11 s on 16 vCPUs (AMD EPYC)."]}}